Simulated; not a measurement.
{"formula": "Sc2Pt3Al5", "space_group": "Cmc2_1", "property": "plasma frequency and Fermi velocity", "method": {"name": "r²SCAN", "program": "The DFT code and BoltzTraP2 26.3.1", "known_error": "In our tests on 28 metals, its plasma frequencies missed the measured ones by 13% in the median and were mostly too high, most of all in the magnets Fe and FeSn, at 1.7 and 2.6 times the measured."}, "notes": ["BoltzTraP2 interpolated the bands from 125 irreducible k-points. The sums over the Fermi surface are at 300 K, without spin–orbit coupling. The plasma frequency is Drude's, unscreened. All electrons are taken to have one mean free path λ, which isn't calculated. Correlations that make electrons heavier are left out."], "structure": {"cell": {"a": 4.211, "b": 24.535, "c": 6.531}, "sites": [["Sc", "4a", 0, 0.0186, 0], ["Sc", "4a", 0, 0.3258, 0.0447], ["Pt", "4a", 0, 0.1068, 0.7495], ["Pt", "4a", 0, 0.274, 0.5634], ["Pt", "4a", 0, 0.4522, 0.7779], ["Al", "4a", 0, 0.0998, 0.3596], ["Al", "4a", 0, 0.206, 0.8533], ["Al", "4a", 0, 0.2111, 0.2653], ["Al", "4a", 0, 0.3755, 0.5079], ["Al", "4a", 0, 0.4471, 0.17]], "relaxed_in": "r²SCAN", "starting_structure": "a calculated one from the Alexandria database"}, "values": {"plasma_frequency_eV": 3.52, "rms_fermi_velocity_1e5_m_per_s": 4.44, "resistivity_times_mean_free_path_1e-16_ohm_m2": 18.4, "lowest_plasma_frequency_eV": 1.75, "highest_plasma_frequency_eV": 5.09, "resistivity_times_mean_free_path_along_best_axis_1e-16_ohm_m2": 8.95, "resistivity_times_mean_free_path_along_worst_axis_1e-16_ohm_m2": 74.2}, "ground_state": {"method": "r²SCAN", "program": "dft", "energy_above_hull_meV_per_atom": 29, "magnetic_order": "none"}, "notes_on_the_results": {"notes": ["The plasma frequency is 5.09 eV along a, 2.87 along c and 1.75 along b, with a root mean square of 3.52. On their own k-mesh, these sums have 0.41 states per eV and atom at the Fermi level.", "The resistivity times λ is 8.95 × 10⁻¹⁶ Ω m² along a, 26.3 along c and 74.2 along b, with a harmonic mean of 18.4."]}, "run_times": {"this_property": ["r²SCAN single point with band energies, 3 runs (20 atoms, 144 k-points): from 21 s (bands at 62 k-points) to 80 s (bands at 320 k-points) on 16 vCPUs (AMD EPYC), summing to 2.2 min.", "BoltzTraP2, band interpolation and Boltzmann transport, 2 runs (20 atoms, 12 bands): 3 s (62 irreducible k-points) and 4 s (125 irreducible k-points) on 4 vCPUs (Intel Xeon).", "Together these used 36 vCPU-minutes."]}}